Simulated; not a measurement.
{"series": "A metal's adatom takes a ligand from the terrace and desorbs (the element that it takes: I; the atoms of that element that it already has: 3; its other ligands, which are O atoms: 0; the atoms of that element on the cell's terrace: 1)", "what_changes": "the metal and its face", "about": "These values are gathered from the members' own records, and the series may have further members that aren't given here. A pair of members is compared in the methods that have both. The methods disagree on it if two put it in opposite orders, each by more than any stated margin, and it's otherwise too close to tell if one is within that margin. Signs are counted likewise. A percentage is null where the mean size is within the margin. Agreement between methods doesn't show that they're right.", "quantities": [{"quantity": "the reaction energy of the ligand's uptake, to the lowest adsorbed product found, in eV", "methods_and_checks": [{"for": ["Mo on Mo(110)", "W on W(110)"], "about": "Plane-wave PAW DFT on slabs in the DFT code, with no zero-point terms. A learned potential proposed the structures, r²SCAN+rVV10 converged them, and any other method is a single point on those. This sort of step hasn't been checked against measurements. In a related check of 14 measured bonds of H, O, Cl and I atoms to metals, r²SCAN+rVV10 overbound by a mean 12% (28% in the four with a halogen), where RPBE erred by 5%. RPBE has no dispersion term, so can put a state that dispersion binds, as it does a large adsorbed molecule, far too high. The methods' agreement is therefore also counted without it."}, {"for": ["Ti on Ti(0001)"], "about": "Plane-wave PAW DFT on slabs in the DFT code, with no zero-point terms. A learned potential proposed the structures, r²SCAN+rVV10 converged them, and any other method is a single point on those. This sort of step hasn't been checked against measurements. In a related check of 14 measured bonds of H, O, Cl and I atoms to metals, r²SCAN+rVV10 overbound by a mean 12% (28% in the four with a halogen), where RPBE erred by 5%. The methods' agreement is therefore also counted without them."}], "members": [{"member": "Mo on Mo(110)", "note": "No minimum of the adsorbed product was found."}, {"member": "Ti on Ti(0001)", "note": "Its own record lists a doubt. It counts from a form of the surface 0.10 eV below the prepared one. One of its adsorbed product's ligands still sits in a hollow of the terrace.", "r²SCAN+rVV10": 0.45, "rev-vdW-DF2": 0.49, "RPBE": 0.55}, {"member": "W on W(110)", "note": "Its own record lists a doubt. One of its adsorbed product's ligands still sits in a hollow of the terrace.", "r²SCAN+rVV10": 0.35, "rev-vdW-DF2": 0.29, "RPBE": 0.6}], "agreement": {"margin": 0.03, "rev-vdW-DF2 against r²SCAN+rVV10": {"on_each_member's_sign": {"agree": 2, "disagree": 0}, "on_each_pair's_order": {"agree": 1, "disagree": 0}, "mean_difference": -0.01, "mean_absolute_difference_as_percent_of_the_mean_size": 12.5, "mean_absolute_difference_in_changes_between_members_as_percent_of_their_mean_size": 100.0}, "RPBE against r²SCAN+rVV10": {"on_each_member's_sign": {"agree": 2, "disagree": 0}, "on_each_pair's_order": {"agree": 0, "disagree": 1}, "mean_difference": 0.175, "mean_absolute_difference_as_percent_of_the_mean_size": 43.8, "mean_absolute_difference_in_changes_between_members_as_percent_of_their_mean_size": 150.0}}}, {"quantity": "the desorption energy of the lowest adsorbed product found, in eV", "methods_and_checks": [{"for": ["Mo on Mo(110)", "W on W(110)"], "about": "Plane-wave PAW DFT on slabs in the DFT code, with no zero-point terms. A learned potential proposed the structures, r²SCAN+rVV10 converged them, and any other method is a single point on those. This sort of step hasn't been checked against measurements. In a related check of 14 measured bonds of H, O, Cl and I atoms to metals, r²SCAN+rVV10 overbound by a mean 12% (28% in the four with a halogen), where RPBE erred by 5%. RPBE has no dispersion term, so can put a state that dispersion binds, as it does a large adsorbed molecule, far too high. The methods' agreement is therefore also counted without it."}, {"for": ["Ti on Ti(0001)"], "about": "Plane-wave PAW DFT on slabs in the DFT code, with no zero-point terms. A learned potential proposed the structures, r²SCAN+rVV10 converged them, and any other method is a single point on those. This sort of step hasn't been checked against measurements. In a related check of 14 measured bonds of H, O, Cl and I atoms to metals, r²SCAN+rVV10 overbound by a mean 12% (28% in the four with a halogen), where RPBE erred by 5%. The methods' agreement is therefore also counted without them."}], "members": [{"member": "Mo on Mo(110)", "note": "No minimum of the adsorbed product was found."}, {"member": "Ti on Ti(0001)", "note": "Its own record lists a doubt. One of its adsorbed product's ligands still sits in a hollow of the terrace.", "r²SCAN+rVV10": 6.38, "rev-vdW-DF2": 6.21, "RPBE": 4.14}, {"member": "W on W(110)", "note": "Its own record lists a doubt. One of its adsorbed product's ligands still sits in a hollow of the terrace.", "r²SCAN+rVV10": 7.66, "rev-vdW-DF2": 7.18, "RPBE": 4.7}], "agreement": {"margin": 0.03, "rev-vdW-DF2 against r²SCAN+rVV10": {"on_each_member's_sign": {"agree": 2, "disagree": 0}, "on_each_pair's_order": {"agree": 1, "disagree": 0}, "mean_difference": -0.325, "mean_absolute_difference_as_percent_of_the_mean_size": 4.6, "mean_absolute_difference_in_changes_between_members_as_percent_of_their_mean_size": 24.2}, "RPBE against r²SCAN+rVV10": {"on_each_member's_sign": {"agree": 2, "disagree": 0}, "on_each_pair's_order": {"agree": 1, "disagree": 0}, "mean_difference": -2.6, "mean_absolute_difference_as_percent_of_the_mean_size": 37.0, "mean_absolute_difference_in_changes_between_members_as_percent_of_their_mean_size": 56.2}}}, {"quantity": "the reaction energy, to the product in the gas, in eV", "methods_and_checks": [{"for": ["Mo on Mo(110)", "W on W(110)"], "about": "Plane-wave PAW DFT on slabs in the DFT code, with no zero-point terms. A learned potential proposed the structures, r²SCAN+rVV10 converged them, and any other method is a single point on those. This sort of step hasn't been checked against measurements. In a related check of 14 measured bonds of H, O, Cl and I atoms to metals, r²SCAN+rVV10 overbound by a mean 12% (28% in the four with a halogen), where RPBE erred by 5%. RPBE has no dispersion term, so can put a state that dispersion binds, as it does a large adsorbed molecule, far too high. The methods' agreement is therefore also counted without it."}, {"for": ["Ti on Ti(0001)"], "about": "Plane-wave PAW DFT on slabs in the DFT code, with no zero-point terms. A learned potential proposed the structures, r²SCAN+rVV10 converged them, and any other method is a single point on those. This sort of step hasn't been checked against measurements. In a related check of 14 measured bonds of H, O, Cl and I atoms to metals, r²SCAN+rVV10 overbound by a mean 12% (28% in the four with a halogen), where RPBE erred by 5%. The methods' agreement is therefore also counted without them."}], "members": [{"member": "Mo on Mo(110)", "note": "Its value was withheld."}, {"member": "Ti on Ti(0001)", "note": "Its own record lists a doubt. It counts from a form of the surface 0.10 eV below the prepared one. One of its adsorbed product's ligands still sits in a hollow of the terrace.", "r²SCAN+rVV10": 6.83, "rev-vdW-DF2": 6.7, "RPBE": 4.69}, {"member": "W on W(110)", "note": "Its own record lists a doubt. One of its adsorbed product's ligands still sits in a hollow of the terrace.", "r²SCAN+rVV10": 8.01, "rev-vdW-DF2": 7.47, "RPBE": 5.3}], "agreement": {"margin": 0.03, "rev-vdW-DF2 against r²SCAN+rVV10": {"on_each_member's_sign": {"agree": 2, "disagree": 0}, "on_each_pair's_order": {"agree": 1, "disagree": 0}, "mean_difference": -0.335, "mean_absolute_difference_as_percent_of_the_mean_size": 4.5, "mean_absolute_difference_in_changes_between_members_as_percent_of_their_mean_size": 34.7}, "RPBE against r²SCAN+rVV10": {"on_each_member's_sign": {"agree": 2, "disagree": 0}, "on_each_pair's_order": {"agree": 1, "disagree": 0}, "mean_difference": -2.42, "mean_absolute_difference_as_percent_of_the_mean_size": 32.7, "mean_absolute_difference_in_changes_between_members_as_percent_of_their_mean_size": 48.3}}}]}